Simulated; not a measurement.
{"formula": "VMoSe2S2", "space_group": "P-6m2", "property": "magnetic moments under pressure", "method": {"name": "r²SCAN+rVV10, from cells of slightly less and more volume with the shape and atoms relaxed, at 0 K", "program": "dft", "known_error": "In our tests of r²SCAN on three strongly magnetic metals, the net moment's fall with pressure was within 12% of the measured one in two of them, but three times too small in YFe₂, and in 29 crystals whose d ln m/d ln V was 1 or more, another meta-GGA found no magnetic order in half, and typically differed by a factor of two in the rest."}, "notes": ["Its molecules, chains or layers are only weakly bound to one another, so the modulus, and any slope per GPa, is rough.", "The remaining notes are on the crystal's structure and ground state.", "Without a U, r²SCAN+rVV10 can turn an insulating sulfide or selenide with moments into a metal, as r²SCAN did GaV₄S₈ in our tests, though most such metals had no gap in HSE06 either.", "r²SCAN+rVV10 can give a metal moments that are too large, or that the real one lacks, and can choose the wrong order."], "caution": "Some of these results are doubtful; see the notes after them.", "structure": {"cell": {"a": 3.249, "c": 12.573}, "sites": [["V", "1a", 0, 0, 0], ["Mo", "1d", "1/3", "2/3", 0.5], ["Se", "2g", 0, 0, 0.3667], ["S", "2h", "1/3", "2/3", 0.1163]], "relaxed_in": "r²SCAN+rVV10", "starting_structure": "a calculated one, made by putting other elements into a structure from the Materials Project or the Crystallography Open Database and relaxing it with the learned potential PET-OMat"}, "values": {"log_moment_slope_with_log_volume": null, "hydrostatic_bulk_modulus_GPa": 36.4}, "ground_state": {"method": "r²SCAN+rVV10", "program": "dft", "energy_above_hull_meV_per_atom": 39, "magnetic_order": "ferromagnetic", "kind_of_order_is_decided_in_this_method": false}, "notes_on_the_results": {"notes": ["With 2% less and more volume (steps of 0.02 in ln V), and the shape and atoms relaxed, in the same magnetic order, the pressure changes by +0.80 and −0.66 GPa, which is a bulk modulus of 36.4 GPa. Each 1% of volume changes a by 0.14% and c by 0.72%.", "The integral of the spin density's size, which is 0.24 μB per atom, changes by −4.62% when squeezed and by +1.66% when stretched. Those make no single slope, as where the spin state changes. The squeezed side alone gives a d ln m/d ln V of 2.31 and the stretched side 0.83, and neither counts as a result.", "The remaining notes are on the crystal's structure and ground state.", "The crystal's relaxation moved far from the starting structure.", "The crystal's relaxation began in space group Amm2 with 6 atoms in the primitive cell, and ended within 0.03 Å of the higher symmetry of space group P-6m2.", "The magnetic order is undecided, since the lowest states are too close to rank with confidence."]}, "run_times": {"this_property": ["r²SCAN+rVV10 relaxation in a fixed cell, 8 runs (6 atoms, 864 k-points, spin-polarised): from 19 s (1 step) to 1.8 min (3 steps) on 16 vCPUs (AMD EPYC), summing to 6.1 min."]}}